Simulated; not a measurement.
{"series": "Loss of NH2 from MCl2(NH2) as a radical, in the gas", "what_changes": "the central atom, M", "about": "These values are gathered from the members' own records, and the series may have further members that aren't given here. A pair of members is compared in the methods that have both. The methods disagree on it if two put it in opposite orders, each by more than any stated margin, and it's otherwise too close to tell if one is within that margin. Signs are counted likewise. A percentage is null where the mean size is within the margin. Agreement between methods doesn't show that they're right.", "quantities": [{"quantity": "the reaction's enthalpy at 298 K, in kJ/mol", "methods_and_checks": [{"for": ["ScCl2(NH2)", "YCl2(NH2)", "LaCl2(NH2)"], "about": "Single points, in Gaussian bases, on PBE0-D3(BJ) structures, with shared vibrational and spin–orbit terms. CCSD(T) is in a triple-zeta basis, with MP2's correction to quadruple zeta. A member may never have been made. The check that follows covers only the members that are marked as within it. On 30 measured transition metals' bond enthalpies (nearly all to F, Cl or methyl, and none of them to Zr or Hf), ωB97M-V is off by a mean of 18 kJ/mol (4.8%), and passes the marks that were set beforehand."}, {"for": ["BCl2(NH2)", "AlCl2(NH2)", "GaCl2(NH2)", "InCl2(NH2)", "PCl2(NH2)", "AsCl2(NH2)", "SbCl2(NH2)", "BiCl2(NH2)"], "about": "Single points, in Gaussian bases, on PBE0-D3(BJ) structures, with shared vibrational and spin–orbit terms. CCSD(T) is in a triple-zeta basis, with MP2's correction to quadruple zeta. A member may never have been made. The check that follows covers only the members that are marked as within it. On 36 measured main-group bond enthalpies (nearly all to H, halogens or alkyls, and none of them to Ga or In), ωB97M-V is off by a mean of 10 kJ/mol (3.1%), and passes the marks that were set beforehand."}], "members": [{"member": "ScCl2(NH2)", "ωB97M-V": 419.2, "PBE0-D3(BJ)": 413.9, "r²SCAN-D4": 414.0, "ωB97M(2)": 426.1, "CCSD(T)": 431.2}, {"member": "YCl2(NH2)", "ωB97M-V": 428.6, "PBE0-D3(BJ)": 411.9, "r²SCAN-D4": 408.4, "ωB97M(2)": 418.8, "CCSD(T)": 422.1}, {"member": "LaCl2(NH2)", "ωB97M-V": 426.3, "PBE0-D3(BJ)": 406.7, "r²SCAN-D4": 399.3, "ωB97M(2)": 416.0, "CCSD(T)": 410.7}, {"member": "BCl2(NH2)", "ωB97M-V": 574.8, "PBE0-D3(BJ)": 553.6, "r²SCAN-D4": 534.8, "ωB97M(2)": 572.4, "CCSD(T)": 560.0}, {"member": "AlCl2(NH2)", "ωB97M-V": 454.7, "PBE0-D3(BJ)": 428.6, "r²SCAN-D4": 424.3, "ωB97M(2)": 450.9, "CCSD(T)": 448.4}, {"member": "GaCl2(NH2)", "ωB97M-V": 361.0, "PBE0-D3(BJ)": 349.3, "r²SCAN-D4": 341.0, "ωB97M(2)": 369.9, "CCSD(T)": 369.1}, {"member": "InCl2(NH2)", "ωB97M-V": 291.2, "PBE0-D3(BJ)": 275.8, "r²SCAN-D4": 266.7, "ωB97M(2)": 295.7, "CCSD(T)": 289.5}, {"member": "PCl2(NH2)", "ωB97M-V": 345.0, "PBE0-D3(BJ)": 329.3, "r²SCAN-D4": 316.7, "ωB97M(2)": 345.5, "CCSD(T)": 334.0}, {"member": "AsCl2(NH2)", "ωB97M-V": 290.6, "PBE0-D3(BJ)": 284.5, "r²SCAN-D4": 275.2, "ωB97M(2)": 298.5, "CCSD(T)": 287.4}, {"member": "SbCl2(NH2)", "ωB97M-V": 281.8, "PBE0-D3(BJ)": 275.3, "r²SCAN-D4": 268.2, "ωB97M(2)": 289.6, "CCSD(T)": 280.5}, {"member": "BiCl2(NH2)", "ωB97M-V": 232.2, "PBE0-D3(BJ)": 230.4, "r²SCAN-D4": 225.0, "ωB97M(2)": 240.5, "CCSD(T)": 234.3}], "agreement": {"margin": 4.0, "all methods": {"on_each_member's_sign": {"agree": 11, "disagree": 0}, "on_each_pair's_order": {"agree": 50, "disagree": 2, "too_close_to_tell": 3}}, "PBE0-D3(BJ) against ωB97M-V": {"on_each_member's_sign": {"agree": 11, "disagree": 0}, "on_each_pair's_order": {"agree": 50, "disagree": 1, "too_close_to_tell": 4}, "mean_difference": -13.3, "mean_absolute_difference_as_percent_of_the_mean_size": 3.6, "mean_absolute_difference_in_changes_between_members_as_percent_of_their_mean_size": 7.9}, "r²SCAN-D4 against ωB97M-V": {"on_each_member's_sign": {"agree": 11, "disagree": 0}, "on_each_pair's_order": {"agree": 50, "disagree": 2, "too_close_to_tell": 3}, "mean_difference": -21.1, "mean_absolute_difference_as_percent_of_the_mean_size": 5.6, "mean_absolute_difference_in_changes_between_members_as_percent_of_their_mean_size": 10.7}, "ωB97M(2) against ωB97M-V": {"on_each_member's_sign": {"agree": 11, "disagree": 0}, "on_each_pair's_order": {"agree": 51, "disagree": 2, "too_close_to_tell": 2}, "mean_difference": 1.68, "mean_absolute_difference_as_percent_of_the_mean_size": 1.7, "mean_absolute_difference_in_changes_between_members_as_percent_of_their_mean_size": 7.3}, "CCSD(T) against ωB97M-V": {"on_each_member's_sign": {"agree": 11, "disagree": 0}, "on_each_pair's_order": {"agree": 51, "disagree": 2, "too_close_to_tell": 2}, "mean_difference": -3.47, "mean_absolute_difference_as_percent_of_the_mean_size": 2.0, "mean_absolute_difference_in_changes_between_members_as_percent_of_their_mean_size": 9.0}}}, {"quantity": "the length of the bond that breaks, in Å", "methods_and_checks": ["Relaxed in PBE0-D3(BJ), in the DFT code. On 33 measured gas-phase bond lengths, PBE0-D3(BJ) is off by a mean of 0.009 Å (0.5%), and passes the marks that were set beforehand."], "members": [{"member": "ScCl2(NH2)", "PBE0-D3(BJ)": 1.941}, {"member": "YCl2(NH2)", "PBE0-D3(BJ)": 2.097}, {"member": "LaCl2(NH2)", "PBE0-D3(BJ)": 2.211}, {"member": "BCl2(NH2)", "PBE0-D3(BJ)": 1.384}, {"member": "AlCl2(NH2)", "PBE0-D3(BJ)": 1.746}, {"member": "GaCl2(NH2)", "PBE0-D3(BJ)": 1.783}, {"member": "InCl2(NH2)", "PBE0-D3(BJ)": 2.002}, {"member": "PCl2(NH2)", "PBE0-D3(BJ)": 1.663}, {"member": "AsCl2(NH2)", "PBE0-D3(BJ)": 1.812}, {"member": "SbCl2(NH2)", "PBE0-D3(BJ)": 1.997}, {"member": "BiCl2(NH2)", "PBE0-D3(BJ)": 2.105}]}]}